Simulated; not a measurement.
{"formula": "Tm5Re2O12", "space_group": "C2/m", "property": "orbital make-up of the electronic states", "method": {"name": "r²SCAN, with Löwdin's projections of the states", "program": "our DFT code", "known_error": "In our tests on 61 crystals, our DFT code and VASP agreed within 0.05 eV on a centre and 1 point on a share nine times in ten, but another choice of orbitals often changes a share by 10 to 60% of itself, and typically moves a centre by 0.1 eV, or by 0.3 for an early metal's d and 0.7 for a metal's p."}, "notes": ["Our DFT code projects the states on free atoms' orbitals, made orthogonal by Löwdin's method, and our own script averages over energy, so counts and shares are approximate.", "A shell's centre is the mean energy of the middle 80% of its filled states, over all its element's atoms, and its marks are the means around their 10% and 90% points. Its count includes its share of the bonds, so a formally empty shell has one too.", "What a shell has below the lowest energy that is counted, as in the 2s bands of N, O and F, is left out, so its count can be short.", "Energies are from the valence-band top, and states are counted down to −12 eV. A shell may have gaps between its marks, so its centre is a mean and needn't be a level. Weight in a distant band can pull a mark far out, and the centre too.", "The shares of the highest filled and the lowest empty state are means over any states that are degenerate with them. Those within 0.3 eV can differ, since a flatter band nearby can outweigh that state.", "The rest of the states lies in shells that aren't named, such as most elements' outer s, or in no orbital, as between the atoms. Most metals' empty p shells aren't projected on, so their neighbours' counts and shares take in part of that weight.", "The d shell of Tm is wide enough to take in part of the neighbours' states, so its weight in the filled states can be too high.", "These states are calculated without spin–orbit coupling, which would split Re 5d, and could mix or swap the make-up of the band edges.", "The remaining notes are on the crystal's structure and ground state.", "Tm is calculated as trivalent, with its 4f electrons held in the core, so their moment and levels are left out. Its PAW file is pslibrary's, regenerated with an added f projector that was set by agreement with VASP.", "Tm's empty 4f level may really lie below the conduction band, and narrow the gap.", "The ground state's band edges weren't searched for again with spin–orbit coupling, so its gap with that may be too wide. The ground state's two gaps alone don't show whether spin–orbit coupling has inverted the bands.", "The ground state's values with spin–orbit coupling are our DFT code's without it, plus the changes that VASP finds in r²SCAN, since our DFT code can't add it with our PAW files that hold 4f electrons in the core.", "r²SCAN can choose the wrong magnetic order, or give one to a crystal that really has none."], "caution": "The crystal's structure or ground state is in some doubt; see the notes after the results.", "values": {"filled_shells": {"Tm 5d": {"electrons_per_atom": 1.2, "centre_eV": -4.66, "lower_mark_eV": -7.0, "upper_mark_eV": -3.0}, "Re 5d": {"electrons_per_atom": 4.5, "centre_eV": -5.2, "lower_mark_eV": -8.1, "upper_mark_eV": -0.4}, "O 2p": {"electrons_per_atom": 4.9, "centre_eV": -4.49, "lower_mark_eV": -7.2, "upper_mark_eV": -2.7}}, "shares_within_0.3_eV_of_the_valence_band_top_percent": {"Re 5d": 63, "O 2p": 33, "Tm 5d": 3, "the rest": 2}, "shares_within_0.3_eV_of_the_conduction_band_bottom_percent": {"Re 5d": 60, "O 2p": 32, "Tm 5d": 5, "the rest": 3}, "shares_of_the_highest_filled_state_percent": {"Re 5d": 63, "O 2p": 33, "Tm 5d": 2, "the rest": 2}, "shares_of_the_lowest_empty_state_percent": {"Re 5d": 59, "O 2p": 30, "Tm 5d": 10, "the rest": 1}, "other_spins_edge_below_the_valence_band_top_eV": 0.32, "other_spins_edge_above_the_conduction_band_bottom_eV": 0.18, "top_and_bottom_have_opposite_spins": false}, "structure": {"cell": {"a": 12.175, "b": 5.561, "c": 7.378, "beta": 107.92}, "sites": [["Tm", "2a", 0, 0, 0], ["Tm", "4i", 0.3026, 0, 0.1405], ["Tm", "4i", 0.3144, 0, 0.6769], ["Re", "4h", 0, 0.2137, 0.5], ["O", "4i", 0.0023, 0, 0.292], ["O", "4i", 0.4992, 0, 0.3196], ["O", "8j", 0.1536, 0.2522, 0.0726], ["O", "8j", 0.1667, 0.2544, 0.5864]], "relaxed_in": "r²SCAN", "starting_structure": "a measured one from the Crystallography Open Database"}, "ground_state": {"method": "r²SCAN", "program": "our DFT code", "energy_above_hull_meV_per_atom": 0, "magnetic_order_without_4f_moments": "ferromagnetic", "kind_of_order_is_decided_in_this_method": false}, "notes_on_the_results": {"notes": ["The remaining notes are on the crystal's structure and ground state.", "The magnetic order is undecided, since the lowest states are too close to rank with confidence.", "In r²SCAN, a gap as narrow as this crystal's is often half the real one, or less."]}, "run_times": {"this_property": ["Our DFT code, r²SCAN single point with density of states (19 atoms, 144 k-points, 968-point k-mesh for the density of states, spin-polarised): 69 s on 16 vCPUs (AMD EPYC)."]}}